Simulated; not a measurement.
{"formula": "CuMn2Ti3(PO4)6", "space_group": "P1", "property": "surface energy and band edges", "of": {"face": "(1 0 0)", "terminations": ["Mn (out of Mn2O), with 2 O at 0.13 Å beneath it as cut", "MnO (out of Mn2O), with O at 0.34 Å beneath it as cut"]}, "method": {"name": "r²SCAN+U (U = 1.7 eV on Mn and 1.4 eV on Ti) on a slab", "program": "dft"}, "notes": ["The cut shares one plane's atoms unevenly between the two sides, and a face that ends in a whole plane can have very different values.", "The cut breaks 8.2 Mn–O (2.11 to 2.30 Å), 4.1 Ti–O (1.99 to 2.09 Å) and 1.4 Cu–O (2.28 Å) bonds per nm², for the two new faces together.", "The slab's two sides differ, so its energy and stress are their means, and any pair of numbers is in the order of the terminations.", "With a U, the d or f electrons at a face may have several states, and no other was sought.", "The slab is bare and stoichiometric. A learned potential (PET-OMat) chose its cut.", "The remaining notes are on the crystal's structure and ground state.", "r²SCAN binds monovalent Cu in oxides too weakly against divalent Cu and the metal, by about 0.1 eV for each Cu atom in our test against measurement. So it makes Cu₂O unstable against CuO and Cu, though the real one is stable.", "r²SCAN+U can choose the wrong magnetic order, or give one to a crystal that really has none."], "caution": "Some of these results are doubtful; see the notes after them.", "values": {"mean_surface_energy_J_per_m2": null, "ionisation_energy_eV": null, "electron_affinity_eV": null}, "structure": {"cell": {"a": 8.507, "b": 8.524, "c": 8.535, "alpha": 90.73, "beta": 119.28, "gamma": 119.36}, "sites": [["Cu", "1a", 0, 0, 0], ["Mn", "1a", 0.2892, 0.8671, 0.1492], ["Mn", "1a", 0.2957, 0.3633, 0.6538], ["Ti", "1a", 0.003, 0.5063, 0.5082], ["Ti", "1a", 0.5832, 0.7177, 0.2967], ["Ti", "1a", 0.5917, 0.2149, 0.8017], ["P", "1a", 0.087, 0.9079, 0.6942], ["P", "1a", 0.0984, 0.4041, 0.9086], ["P", "1a", 0.5023, 0.8104, 0.6088], ["P", "1a", 0.5083, 0.3204, 0.4087], ["P", "1a", 0.7939, 0.6072, 0.11], ["P", "1a", 0.7998, 0.1077, 0.1955], ["O", "1a", 0.1067, 0.9102, 0.8817], ["O", "1a", 0.1097, 0.7505, 0.6425], ["O", "1a", 0.1289, 0.4382, 0.7436], ["O", "1a", 0.1307, 0.2519, 0.9613], ["O", "1a", 0.2675, 0.5994, 0.0722], ["O", "1a", 0.2699, 0.1013, 0.7144], ["O", "1a", 0.3004, 0.6166, 0.5671], ["O", "1a", 0.3535, 0.1336, 0.2492], ["O", "1a", 0.4716, 0.303, 0.57], ["O", "1a", 0.4788, 0.8101, 0.4164], ["O", "1a", 0.4923, 0.979, 0.6608], ["O", "1a", 0.4933, 0.4856, 0.3492], ["O", "1a", 0.6149, 0.9429, 0.2045], ["O", "1a", 0.6178, 0.445, 0.9156], ["O", "1a", 0.6708, 0.6705, 0.1476], ["O", "1a", 0.6796, 0.1706, 0.0342], ["O", "1a", 0.7, 0.8234, 0.7606], ["O", "1a", 0.7437, 0.3808, 0.4934], ["O", "1a", 0.8676, 0.8666, 0.5285], ["O", "1a", 0.87, 0.3545, 0.8478], ["O", "1a", 0.8817, 0.5271, 0.2668], ["O", "1a", 0.9288, 0.0567, 0.1628], ["O", "1a", 0.9607, 0.2686, 0.3912], ["O", "1a", 0.9847, 0.765, 0.1124]], "relaxed_in": "r²SCAN+U (U = 1.7 eV on Mn and 1.4 eV on Ti)", "starting_structure": "a calculated one from the Materials Project", "slab": {"atoms": 108, "thickness_A": 18.3, "surface_cell": {"a": 8.52, "b": 8.54, "gamma": 89.3}}}, "ground_state": {"method": "r²SCAN+U", "program": "dft", "energy_above_hull_meV_per_atom": 28, "magnetic_order": "ferrimagnetic", "kind_of_order_is_decided_in_this_method": false}, "notes_on_the_results": {"notes": ["As cut, the slab has an electric field inside, from a polar cut or from charge that passes between its sides, and it wasn't relaxed. Another termination of this face needn't have one. Such a field tilts a slab's levels, and makes its energy depend on its thickness. So its figures are unreliable, and none is given as a value.", "The remaining notes are on the crystal's structure and ground state.", "The crystal's relaxation began in space group R3 with 36 atoms in the primitive cell, and didn't keep that symmetry.", "The magnetic order is undecided, since the lowest states are too close to rank with confidence.", "The crystal has moments on Cu, which has no U, and in our tests on such compounds the gap in r²SCAN+U was typically a third of HSE06's."], "on_the_method": {"known_error": "None applies, since it gives no value."}}, "run_times": {"this_property": ["The learned potential PET-OMat, first guess at the structure, which DFT may not use (36 atoms): 19 s on 4 vCPUs (AMD EPYC).", "The learned potential PET-OMat, screening and relaxations of candidate slabs, 9 runs: from 10 s (at most 96 atoms) to 20 min (at most 200 atoms, 9 faces) on 16 vCPUs (AMD EPYC), summing to 57 min.", "r²SCAN+U single point, 21 runs (spin-polarised): from 28 s (36 atoms, 36 k-points) to 19 min (108 atoms, 49 k-points, cell with vacuum) on 16 vCPUs, summing to 2.5 h.", "r²SCAN+U single point, 3 runs (spin-polarised, cell with vacuum): from 27 min (180 atoms, 35 k-points) to 40 min (216 atoms, 20 k-points) on 32 vCPUs, summing to 1.7 h.", "r²SCAN+U single point with band energies (36 atoms, 3×3×3 k-mesh, bands at 1 k-point, spin-polarised): 16 s on 16 vCPUs (AMD EPYC).", "HSE06 single point with band energies (36 atoms, 3×3×3 k-mesh, bands at 4 k-points, spin-polarised): 2.2 min on 32 vCPUs (Intel Xeon).", "Together these used 111 vCPU-hours.", "These runs were for 6 cuts of its faces together."]}}